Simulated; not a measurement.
{"formula": "Pd2ZrIn", "space_group": "Fm-3m", "property": "vacancy", "of": {"defect": "Pd vacancy", "charge": 0}, "method": {"name": "r²SCAN supercell, relaxed in a fixed cell", "program": "dft", "known_error": "In 25 pure metals the vacancy's energy was 0.3 eV from the measured one on average and up to 1.1 eV off; no alloy or metallic compound was checked, and of magnetic compounds only two oxides, whose O vacancies were 0.3 and 0.9 eV too high."}, "notes": ["It is in a supercell of 48 atoms that repeats every 9.3 Å.", "In the compound the chemical potential of Pd is at most its element's, and wherever it is lower, the vacancy costs less by as much."], "values": {"formation_energy_with_its_atom_put_in_its_element_eV": 1.4, "the_same_with_no_atom_moved_eV": 1.5, "element_as": "fcc Pd (space group Fm-3m, ferromagnetic in r²SCAN, unlike the real metal; the moments lower that metal by about 10 meV per Pd atom)", "change_of_net_moment_muB": 0.0}, "structure": {"cell": {"a": 6.581}, "sites": [["Pd", "8c", 0.25, 0.25, 0.25], ["Zr", "4a", 0, 0, 0], ["In", "4b", 0.5, 0.5, 0.5]], "relaxed_in": "r²SCAN", "starting_structure": "a calculated one from the Materials Cloud three-dimensional crystals database, as copied in the data set Massive Atomic Diversity"}, "ground_state": {"method": "r²SCAN", "program": "dft", "energy_above_hull_meV_per_atom": 0, "magnetic_order": "none"}, "notes_on_the_results": {"notes": ["Relaxing moves the nearest atoms: 4 Zr by 0.08 Å inwards; 4 In by 0.03 Å inwards; 6 Pd by 0.02 Å inwards.", "A learned potential (PET-OMat) gave DFT its first guess, and found no other low minimum by pushing the atoms around this vacancy."]}, "run_times": {"this_property": ["The learned potential PET-OMat, relaxations of a supercell with a vacancy (47 atoms, 1 defect position): 33 s on 16 vCPUs (AMD EPYC).", "r²SCAN relaxation in a fixed cell (47 atoms, 18 k-points, 4 steps): 31 s on 16 vCPUs (AMD EPYC).", "r²SCAN relaxation in a fixed cell (48 atoms, 18 k-points, 4 steps): 5 s on one H100 GPU.", "r²SCAN single point, 5 runs: from 4 s (4 atoms, 6×6×6 k-mesh) to 3.4 min (47 atoms, 18 k-points, spin-polarised) on 4 vCPUs, summing to 10 min.", "r²SCAN single point (47 atoms, 192 k-points): 7 s on one H100 GPU.", "Together these used 59 vCPU-minutes and 11 s of an H100.", "Its runs, timed or not, include those on the perfect crystal, but not any shared ones behind its element's energy."]}}